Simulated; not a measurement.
{"formula": "CeCd2MnO6", "space_group": "P2_1/c", "property": "magnetic ordering temperature, exchange couplings and magnons", "method": {"name": "r²SCAN+U (U = 1 eV on Ce and 1.7 eV on Mn) fit to collinear orders' energies, with a classical Monte Carlo", "program": "The DFT code and UppASD 6.0.2", "known_error": "On oxides and fluorides with a U it was mostly too low, and came within a quarter of the measured ordering temperature for 7 of 9 in our first test but only 1 of 11 in a second, where it gave 0.1 to 2 times the measured one, and it was far too high for a ferromagnetic iodide."}, "notes": ["These values belong to the calculated collinear order, which may well not be the real one, and another order would have others.", "The couplings are from the energies of collinear orders, with the relaxed crystal held. 17 runs were made, in cells of up to 40 atoms. The k-meshes have 18 to 36 points.", "The magnons are from linear spin-wave theory without anisotropy.", "The Curie–Weiss temperature is much rougher than an ordering temperature, and can have the wrong sign where couplings compete.", "A coupling's neighbours are the number of such pairs that an atom of its first site has, on average.", "With the same couplings, quantum spins S would have mean-field and Curie–Weiss temperatures (S + 1)/S times as large as these classical ones.", "With a U the couplings and magnons may still be too strong. Classical spins order too low, which can hide that in the temperature.", "The remaining notes are on the crystal's structure and ground state.", "In our tests on oxides, the gap in r²SCAN with a U missed measured ones by 0.5 eV on average, and was about as often too wide as too narrow.", "r²SCAN+U can choose the wrong magnetic order, or give one to a crystal that really has none."], "caution": "Some of these results are doubtful; see the notes after them.", "structure": {"cell": {"a": 5.466, "b": 5.627, "c": 9.611, "beta": 124.18}, "sites": [["Ce", "2a", 0, 0, 0], ["Cd", "4e", 0.2581, 0.0446, 0.7472], ["Mn", "2d", 0.5, 0, 0.5], ["O", "4e", 0.1625, 0.059, 0.2739], ["O", "4e", 0.2659, 0.6777, 0.052], ["O", "4e", 0.3984, 0.2172, 0.0682]], "relaxed_in": "r²SCAN+U (U = 1 eV on Ce and 1.7 eV on Mn)", "starting_structure": "a calculated one from the Alexandria database"}, "values": {"neel_temperature_K": 7.0, "mean_field_temperature_K": 12, "curie_weiss_temperature_K": -22, "model_keeps_the_order": true, "magnon_bandwidth_meV": 3.3, "fastest_magnon_speed_km_per_s": 2.0, "slowest_magnon_speed_km_per_s": 0.45, "mean_spins_with_what_they_induce_μB": {"Mn": 3.0}, "chief_couplings": [{"pair": "Mn–Mn", "distance_Å": 5.47, "neighbours": 2, "spins": "parallel", "J_meV": -0.55}, {"pair": "Mn–Mn", "distance_Å": 5.57, "neighbours": 4, "spins": "opposed", "J_meV": -0.57}, {"pair": "Mn–Mn", "distance_Å": 5.6, "neighbours": 4, "spins": "opposed", "J_meV": -0.53}, {"pair": "Mn–Mn", "distance_Å": 5.63, "neighbours": 2, "spins": "parallel", "J_meV": -0.37}, {"pair": "Mn–Mn", "distance_Å": 7.85, "neighbours": 2, "spins": "parallel", "J_meV": 0.08}, {"pair": "Mn–Mn", "distance_Å": 7.95, "neighbours": 2, "spins": "parallel", "J_meV": 0.15}]}, "ground_state": {"method": "r²SCAN+U", "program": "dft", "energy_above_hull_meV_per_atom": 108, "magnetic_order": "antiferromagnetic"}, "notes_on_the_results": {"notes": ["They are fitted to E = −Σ J e·e over pairs of unit vectors, so a positive J favours parallel spins. There are 6 couplings, out to 8.0 Å, which take in those of longer bonds. The fit has no separate term for one bond within that reach, at 7.85 Å, so its coupling is either missing or taken in by others. The fit misses the energies by 0.01 meV per spin, where those energies span 4.4 meV per spin.", "All of one atom's couplings add up to: Mn +2.98 meV. In such a sum each counts as positive where it favours this order. In the model, parallel spins lie 4.4 meV per spin above this order, with the structure held.", "In the model this order is stable against every small turn, so no spiral, canting or other order lies lower.", "Couplings that oppose this order cancel 38% of those that favour it. The Monte Carlo's figure is sensitive to errors in that share."]}, "run_times": {"this_property": ["r²SCAN+U single point, 16 runs (spin-polarised): from 18 s to 1.7 min (both of those: 40 atoms, 24 k-points) on 16 vCPUs, summing to 12 min.", "r²SCAN+U single point (20 atoms, 36 k-points, spin-polarised): 78 s on 4 vCPUs (Intel Xeon).", "UppASD, classical Heisenberg Monte Carlo temperature scan with the model's ground state and spin waves (2 spins and 16 couplings per cell, supercells of some thousands of spins): 15 s on 16 vCPUs (AMD EPYC).", "Together these used 3.4 vCPU-hours."]}}